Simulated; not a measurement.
{"material": "amorphous SiO₂/largely crystalline HfO₂ with an oxide layer of 75% V and 25% Ge", "family": "dipole layers between amorphous silica and largely crystalline hafnia", "design": {"dopant": "Ge", "codopant": "V", "share": 75}, "added_cations_1e14_per_cm2": {"Ge": 1.81, "V": 5.44}, "method": "Learned potentials made this structure. NEP89 quenched the two films, and PET-MAD relaxed them, and then, with every mass set to 25 u, melted the middle of the stack at 5000 K, held it at 3200 K for 4.5 ps, cooled it to 1400 K in 9 ps and then to 100 K, and relaxed it. r²SCAN at 500 eV (PAW, Γ point, dipole correction) then relaxed it for up to 12 steps, towards 0.12 eV/Å. Atoms tagged 0 stayed where the potentials put them, and those tagged 2 moved as one body. The undoped stacks' and crystalline oxides' values were calculated beforehand in the DFT code, with the same PAW files. A threshold shift is the vacuum step of a blank, which is the same stack with a layer of HfO₂, less this stack's.", "check_against_measurements": "This method missed its check: for six elements, differences between mean shifts were 0.32 V off, where 0.25 was allowed and predicting no change gives 0.44. That supports a large change's direction, and not its size. The other quantities are unchecked. No measured shift was compared for Ge. No measured shift was compared for V.", "limits": "There is no silicon channel, gate metal or fixed charge, and the layer was put at the interface by hand. The potentials have no explicit long-range electrostatics. PET-MAD's energies favour large dipoles more than r²SCAN's do, so it probably exaggerates differences between layers. The slab's free faces can set its gap. The melt's height is fixed by an assumed volume for each oxide, which the added thickness mostly repeats.", "note": "This is one small glass. Its step scatters from glass to glass by 0.6 to 1.2 V, depending on the layer, so only the mean of many is a prediction. A state's shares are as the DFT code divides it among the atoms, and another division would give other shares.", "zero_of_the_shifts": "The blank only adds HfO₂ to HfO₂, which should shift nothing, yet its vacuum step lies 0.26 ± 0.05 V from that of the stack with no layer, for an unknown cause. So the zero of these shifts is unsure by about that much, and those from the blank were mostly more negative than the measured ones.", "threshold_shift_of_all_cells_V": {"mean": -0.283, "standard_error": 0.065, "cells": 126, "mean_from_the_stack_with_no_layer": -0.012}, "r2SCAN": {"vacuum_step_hafnia_less_silica_eV": -1.323, "slab_gap_eV": 2.17, "highest_filled_state_shares": {"O": 0.95, "Si": 0.0, "Hf": 0.04, "V": 0.01, "Ge": 0.0}, "lowest_empty_state_shares": {"O": 0.26, "Si": 0.01, "Hf": 0.03, "V": 0.7, "Ge": 0.0}, "threshold_shift_V": -0.373, "largest_force_left_eV_per_angstrom": 0.078, "dopants": {"Ge": {"effective_coordination_number": 3.97, "oxygen_bond_angstrom": 1.755, "share_of_its_oxygens_on_Si": 0.29, "share_of_its_oxygens_on_Hf": 0.43}, "V": {"effective_coordination_number": 3.78, "oxygen_bond_angstrom": 1.713, "share_of_its_oxygens_on_Si": 0.22, "share_of_its_oxygens_on_Hf": 0.65}}, "Si_O_Si_bridges": 41, "oxygens_on_one_Si": 14, "O_O_bonds": 0}, "structure_from_the_learned_potentials": {"cell_angstrom": [10.5, 10.5, 30.0], "elements": "O O O O O Si Si O O O O O O O Si O O Si O O O Si Si Si Si O O Si O O O Si O Si O O O O O O O Si O O O Si O Si O O Si Si O O Si O Si O O Si Si O O O Si O Si O O Si O Si O O O O Hf Hf O Hf Hf O O O O O O O O Hf O O Hf Hf O Hf O Hf Hf O O O Hf O Hf Hf O Hf O Hf O O O O Hf O Hf Hf O Hf O Hf O Hf O O O O O O O O O O O O O O O Hf Hf Hf O O O V O O O O V O O V Ge O O O O O Ge O O O V V O O V O O", "tags": "000100001100000111100001011101001111100100100110101111101101001110011110211212212211111222212122211111211222112122121222111211122212112221212112111111111111111111111111111", "positions_angstrom": [[8.595, 2.858, 5.374], [7.49, 2.323, 7.684], [4.572, 2.184, 7.969], [4.634, 4.994, 12.396], [8.938, 7.068, 8.626], [7.246, 3.088, 6.275], [4.482, 1.883, 6.379], [7.182, 4.684, 6.558], [7.957, 3.167, 12.298], [4.958, 9.236, 10.205], [0.291, 10.341, 8.039], [3.583, 8.041, 5.922], [9.866, 8.601, 6.332], [5.073, 6.066, 6.486], [10.054, 2.414, 5.976], [10.059, 4.554, 11.813], [3.592, 5.228, 9.964], [4.425, 1.792, 9.552], [3.258, 0.682, 9.806], [5.875, 2.416, 5.695], [7.478, 7.368, 6.524], [3.532, 6.531, 6.526], [8.811, 2.454, 8.606], [1.164, 9.742, 18.748], [6.568, 6.095, 7.061], [8.806, 3.605, 9.692], [1.496, 9.014, 13.195], [4.117, 6.098, 13.489], [2.935, 6.519, 8.047], [4.147, 2.911, 10.686], [10.207, 0.818, 5.638], [3.209, 9.513, 6.51], [2.147, 4.312, 11.877], [2.099, 7.995, 12.109], [3.016, 5.344, 14.428], [2.418, 8.73, 10.674], [8.999, 1.136, 9.5], [2.65, 5.409, 5.712], [6.499, 6.269, 8.682], [5.835, 1.16, 10.067], [4.184, 0.282, 6.134], [2.167, 3.931, 6.254], [0.973, 5.46, 9.784], [8.343, 9.506, 8.151], [10.048, 2.59, 7.586], [7.735, 6.653, 9.708], [9.67, 5.688, 14.385], [9.527, 10.202, 9.048], [7.799, 5.493, 10.834], [0.786, 3.398, 5.55], [3.67, 4.319, 11.285], [6.336, 10.437, 16.376], [9.747, 9.42, 10.444], [1.514, 5.399, 16.766], [0.915, 5.278, 11.408], [2.064, 4.099, 7.888], [3.414, 9.556, 9.691], [6.513, 0.754, 14.865], [1.741, 9.798, 5.914], [8.623, 4.157, 11.197], [8.673, 8.107, 7.356], [3.147, 9.31, 8.112], [1.027, 6.787, 11.965], [3.683, 0.768, 14.976], [8.512, 9.069, 11.46], [3.262, 2.797, 5.849], [2.335, 5.307, 8.959], [7.648, 7.9, 10.742], [7.327, 10.19, 11.556], [5.816, 10.36, 11.028], [9.15, 8.92, 12.933], [0.245, 10.005, 6.448], [3.874, 2.708, 24.559], [2.434, 2.713, 20.97], [0.969, 0.686, 19.557], [1.433, 2.707, 24.62], [5.94, 2.355, 19.005], [2.582, 4.457, 24.194], [9.082, 7.956, 22.605], [9.26, 0.846, 20.165], [10.494, 6.206, 23.095], [9.123, 9.712, 24.556], [5.294, 4.364, 19.086], [9.091, 4.627, 16.858], [2.744, 9.952, 20.803], [4.728, 8.009, 19.207], [1.078, 3.437, 14.718], [9.122, 2.711, 24.558], [6.681, 2.709, 24.613], [2.581, 0.957, 24.193], [6.362, 0.959, 22.794], [5.348, 0.872, 17.276], [7.828, 4.458, 24.187], [1.18, 5.984, 18.708], [1.433, 9.705, 24.618], [10.496, 2.708, 23.089], [9.085, 0.965, 22.602], [7.448, 2.758, 14.144], [1.184, 2.716, 19.461], [4.936, 6.186, 20.981], [2.333, 10.015, 17.659], [9.054, 2.364, 15.288], [2.581, 7.956, 24.195], [2.501, 6.085, 20.296], [8.939, 8.505, 17.103], [5.244, 6.209, 23.085], [6.358, 4.459, 22.796], [7.829, 7.958, 24.187], [5.531, 9.096, 15.979], [3.756, 4.33, 20.426], [3.834, 0.959, 22.608], [7.623, 8.077, 18.893], [6.682, 6.209, 24.611], [3.875, 9.711, 24.565], [9.144, 7.79, 20.195], [3.833, 7.963, 22.608], [3.348, 7.882, 20.516], [7.831, 0.959, 24.185], [1.11, 0.958, 22.804], [10.497, 9.706, 23.089], [10.324, 6.235, 20.946], [9.074, 4.634, 20.576], [10.062, 2.652, 20.912], [5.244, 2.708, 23.086], [7.793, 3.739, 19.256], [3.522, 7.34, 16.456], [7.375, 1.165, 19.763], [1.108, 4.459, 22.808], [1.435, 6.206, 24.626], [3.877, 6.209, 24.562], [7.772, 6.171, 20.51], [6.682, 9.71, 24.613], [3.792, 1.535, 19.003], [9.616, 2.035, 18.335], [9.079, 4.465, 22.603], [3.831, 4.463, 22.605], [9.123, 6.208, 24.567], [5.082, 2.59, 20.945], [1.11, 7.953, 22.806], [3.201, 1.145, 16.985], [5.243, 9.71, 23.09], [6.109, 6.568, 19.259], [10.208, 8.887, 15.58], [6.36, 7.96, 22.796], [9.942, 7.027, 18.394], [8.489, 5.564, 15.427], [5.851, 6.387, 17.269], [10.481, 4.417, 19.14], [9.782, 9.588, 20.976], [5.334, 2.538, 13.583], [8.539, 3.236, 17.73], [10.05, 9.626, 18.425], [3.305, 3.251, 16.339], [2.25, 4.354, 15.628], [10.493, 9.447, 13.98], [1.213, 1.63, 16.657], [5.158, 10.282, 20.858], [7.192, 4.546, 14.764], [7.797, 10.132, 16.879], [8.027, 7.131, 15.924], [0.258, 1.935, 15.228], [3.471, 7.345, 12.68], [0.222, 0.702, 13.989], [1.59, 8.239, 19.347], [4.98, 0.965, 13.922], [3.817, 0.753, 20.716], [5.273, 6.646, 14.463], [7.089, 2.651, 17.143], [5.064, 7.364, 16.099], [4.935, 0.07, 12.43], [2.449, 4.123, 18.829]]}, "structure_after_r2SCAN": {"cell_angstrom": [10.5, 10.5, 30.0], "elements": "O O O O O Si Si O O O O O O O Si O O Si O O O Si Si Si Si O O Si O O O Si O Si O O O O O O O Si O O O Si O Si O O Si Si O O Si O Si O O Si Si O O O Si O Si O O Si O Si O O O O Hf Hf O Hf Hf O O O O O O O O Hf O O Hf Hf O Hf O Hf Hf O O O Hf O Hf Hf O Hf O Hf O O O O Hf O Hf Hf O Hf O Hf O Hf O O O O O O O O O O O O O O O Hf Hf Hf O O O V O O O O V O O V Ge O O O O O Ge O O O V V O O V O O", "tags": "000100001100000111100001011101001111100100100110101111101101001110011110211212212211111222212122211111211222112122121222111211122212112221212112111111111111111111111111111", "positions_angstrom": [[8.595, 2.858, 5.374], [7.49, 2.323, 7.684], [4.572, 2.184, 7.969], [4.684, 5.09, 12.283], [8.938, 7.068, 8.626], [7.246, 3.088, 6.275], [4.482, 1.883, 6.379], [7.182, 4.684, 6.558], [7.982, 3.128, 12.253], [4.941, 9.218, 10.167], [0.291, 10.341, 8.039], [3.583, 8.041, 5.922], [9.866, 8.601, 6.332], [5.073, 6.066, 6.486], [10.054, 2.414, 5.976], [10.087, 4.545, 11.804], [3.624, 5.189, 9.901], [4.446, 1.798, 9.539], [3.272, 0.702, 9.807], [5.875, 2.416, 5.695], [7.478, 7.368, 6.524], [3.532, 6.531, 6.526], [8.811, 2.454, 8.606], [1.017, 9.944, 18.38], [6.568, 6.095, 7.061], [8.848, 3.617, 9.674], [1.49, 9.093, 13.12], [4.145, 6.236, 13.307], [2.935, 6.519, 8.047], [4.208, 2.903, 10.698], [10.207, 0.818, 5.638], [3.209, 9.513, 6.51], [2.189, 4.325, 11.831], [2.064, 8.058, 12.032], [2.996, 5.512, 14.209], [2.334, 8.792, 10.599], [8.992, 1.134, 9.497], [2.65, 5.409, 5.712], [6.499, 6.269, 8.682], [5.866, 1.14, 9.976], [4.184, 0.282, 6.134], [2.167, 3.931, 6.254], [0.987, 5.49, 9.79], [8.343, 9.506, 8.151], [10.048, 2.59, 7.586], [7.742, 6.643, 9.71], [9.682, 6.051, 14.135], [9.527, 10.202, 9.048], [7.812, 5.472, 10.824], [0.786, 3.398, 5.55], [3.712, 4.325, 11.242], [6.24, 10.593, 16.183], [9.753, 9.418, 10.438], [1.394, 5.565, 16.432], [0.937, 5.29, 11.41], [2.064, 4.099, 7.888], [3.399, 9.578, 9.674], [6.427, 0.871, 14.667], [1.741, 9.798, 5.914], [8.653, 4.146, 11.181], [8.673, 8.107, 7.356], [3.147, 9.31, 8.112], [1.039, 6.803, 11.964], [3.579, 0.931, 14.719], [8.516, 9.082, 11.454], [3.262, 2.797, 5.849], [2.335, 5.307, 8.959], [7.683, 7.872, 10.77], [7.307, 10.171, 11.505], [5.819, 10.354, 10.947], [9.151, 9.044, 12.934], [0.245, 10.005, 6.448], [3.692, 2.863, 24.202], [2.275, 2.875, 20.541], [0.834, 0.864, 19.236], [1.25, 2.863, 24.263], [5.844, 2.58, 18.701], [2.399, 4.612, 23.837], [8.9, 8.112, 22.248], [9.158, 0.992, 19.786], [10.311, 6.361, 22.738], [8.94, 9.867, 24.199], [5.146, 4.57, 18.78], [8.975, 4.912, 16.52], [2.573, 10.102, 20.455], [4.586, 8.126, 18.83], [1.067, 3.538, 14.46], [8.94, 2.866, 24.201], [6.498, 2.864, 24.256], [2.398, 1.112, 23.836], [6.179, 1.114, 22.438], [5.289, 1.087, 17.061], [7.645, 4.614, 23.83], [1.044, 6.185, 18.371], [1.25, 9.86, 24.262], [10.313, 2.864, 22.733], [8.902, 1.12, 22.245], [7.35, 2.938, 14.095], [1.044, 2.896, 18.97], [4.749, 6.364, 20.65], [2.122, 10.254, 17.226], [9.027, 2.578, 15.212], [2.399, 8.111, 23.839], [2.315, 6.276, 19.984], [8.796, 8.645, 16.891], [5.061, 6.364, 22.728], [6.175, 4.614, 22.439], [7.646, 8.113, 23.831], [5.389, 9.274, 15.832], [3.563, 4.503, 20.079], [3.652, 1.114, 22.251], [7.466, 8.259, 18.651], [6.499, 6.365, 24.254], [3.692, 9.866, 24.208], [8.946, 7.926, 19.962], [3.65, 8.118, 22.252], [3.21, 8.052, 20.151], [7.648, 1.114, 23.828], [0.927, 1.113, 22.447], [10.314, 9.862, 22.732], [10.152, 6.366, 20.608], [8.933, 4.746, 20.2], [9.908, 2.812, 20.523], [5.061, 2.864, 22.73], [7.638, 3.95, 18.801], [3.481, 7.388, 16.223], [7.268, 1.408, 19.422], [0.925, 4.615, 22.451], [1.252, 6.362, 24.269], [3.695, 6.364, 24.205], [7.602, 6.276, 20.212], [6.5, 9.865, 24.256], [3.608, 1.71, 18.674], [9.432, 2.249, 17.959], [8.896, 4.62, 22.246], [3.648, 4.618, 22.249], [8.94, 6.363, 24.21], [4.927, 2.757, 20.578], [0.927, 8.108, 22.45], [3.149, 1.341, 16.716], [5.061, 9.865, 22.733], [5.966, 6.679, 18.972], [10.246, 8.912, 15.521], [6.177, 8.115, 22.44], [9.773, 7.222, 18.132], [8.429, 5.879, 15.083], [5.87, 6.483, 16.975], [10.347, 4.604, 18.763], [9.655, 9.739, 20.643], [5.299, 2.713, 13.437], [8.404, 3.444, 17.262], [9.891, 9.878, 18.121], [3.324, 3.44, 16.054], [2.213, 4.508, 15.372], [10.522, 9.53, 13.954], [1.17, 2.13, 16.682], [4.983, 10.472, 20.472], [7.214, 4.82, 14.361], [7.71, 10.315, 16.655], [7.874, 7.426, 15.552], [0.224, 2.141, 15.169], [3.499, 7.466, 12.492], [0.286, 0.782, 14.086], [1.49, 8.433, 18.919], [4.918, 1.13, 13.731], [3.625, 0.922, 20.368], [5.286, 6.836, 14.263], [6.921, 2.946, 16.623], [5.026, 7.511, 15.896], [4.9, 0.164, 12.302], [2.324, 4.358, 18.466]]}, "run_times": ["melt and quench of 2 cells with the learned potential PET-MAD, 64 runs (171 atoms): 2,425 to 5,981 s each on 4 vCPUs (AMD EPYC, Intel Xeon).", "r²SCAN relaxation, 128 runs (171 atoms): 120 to 1,253 s each on 16 vCPUs (AMD EPYC, Intel Xeon).", "HSE06 single point, 4 runs (171 atoms): 640 to 1,909 s each on 16 vCPUs (AMD EPYC, Intel Xeon)."]}